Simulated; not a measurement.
{"formula": "Y3Mg3AgAu2", "space_group": "P-62m", "property": "surface energy and work function", "of": {"face": "(1 0 -1 0)", "termination": "half a plane of YMgAg, with Mg at 1.65 Å beneath it as cut"}, "method": {"name": "r²SCAN on a slab", "program": "dft", "known_error": "In our r²SCAN tests, work functions were 0.2 eV too low on average and up to 0.7 (37 faces of 16 crystals), and five elements' mean surface energies within 21% of measurement; compounds' are untested."}, "notes": ["The surface stress is rough: in our test on one face of a metal, it went from 0.8 to 1.9 N/m with the mesh and the thickness.", "The cut leaves half of one plane on each side, and a face that ends in a whole plane can have very different values.", "The cut breaks 19.4 Y–Mg (3.27 to 3.43 Å), 6.5 Mg–Ag (2.77 Å), 6.5 Mg–Mg (3.31 Å), 6.5 Y–Au (3.06 Å), 3.2 Mg–Au (2.95 Å) and 3.2 Y–Ag (3.20 Å) bonds per nm², for the two new faces together.", "The slab is bare and stoichiometric. A learned potential (PET-OMat) chose its cut and starting positions, from which r²SCAN relaxed it. A reconstruction may have been missed, and no other thickness was tried.", "The values leave out spin–orbit coupling."], "values": {"surface_energy_J_per_m2": 1.23, "work_function_eV": 3.13, "tensile_surface_stress_averaged_over_directions_N_per_m": 0.7, "outer_atoms_move_out_from_slab_middle_A": {"Ag": -0.15, "Y": -0.38, "Mg": -0.21}}, "structure": {"cell": {"a": 7.694, "c": 4.013}, "sites": [["Y", "3f", 0.4158, 0, 0], ["Mg", "3g", 0.7518, 0, 0.5], ["Ag", "1a", 0, 0, 0], ["Au", "2d", "1/3", "2/3", 0.5]], "relaxed_in": "r²SCAN", "starting_structure": "a calculated one from the Open Quantum Materials Database", "slab": {"atoms": 36, "thickness_A": 13.3, "surface_cell": {"a": 4.01, "b": 15.39, "gamma": 90.0}}}, "ground_state": {"method": "r²SCAN", "program": "dft", "energy_above_hull_meV_per_atom": 0, "magnetic_order": "none"}, "notes_on_the_results": {"notes": ["Another cut of this face gives 1.16 J/m², as the mean of its two sides.", "Another cut of this face gives 1.17 J/m², as the mean of its two sides."]}, "run_times": {"this_property": ["The learned potential PET-OMat, first guess at the structure, which DFT may not use (9 atoms): 11 s on 4 vCPUs (AMD EPYC).", "The learned potential PET-OMat, screening and relaxations of candidate slabs, 3 runs (at most 112 atoms): from 16 s (1 face) to 2.5 min (10 faces) on 16 vCPUs, summing to 3.3 min.", "r²SCAN relaxation in a fixed cell, 6 runs (cell with vacuum): from 21 s (27 atoms, 25 k-points, 4 steps) to 8.3 min (72 atoms, 15 k-points, 7 steps) on 16 vCPUs (Intel Xeon), summing to 14 min.", "r²SCAN single point, 8 runs: from 41 s (27 atoms, 64 k-points, cell with vacuum) to 5.7 min (72 atoms, 28 k-points, cell with vacuum) on 16 vCPUs (Intel Xeon), summing to 19 min.", "r²SCAN single point, 3 runs (9 atoms): from 41 s (1,088 k-points) to 2.5 min (1,176 k-points) on 4 vCPUs (Intel Xeon), summing to 5.5 min.", "Together these used 9.9 vCPU-hours.", "These runs were for 6 cuts of its faces together."]}}